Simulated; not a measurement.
{"formula": "Mn3NiAl4", "space_group": "P4/mmm", "property": "electric field gradients and quadrupole couplings", "method": {"name": "r²SCAN", "program": "our DFT code", "known_error": "In our tests on 74 crystals, none a known magnet or with a U, 83 quadrupole couplings lay typically 10% from the measured ones, but small ones can be far off, and in four salts with nearly degenerate d orbitals Fe's Mössbauer splittings were mostly 1.6 to 3 times too large."}, "notes": ["The gradients are for atoms at rest. Vzz is the tensor's principal value of largest size. A coupling is the size of eQVzz/h, for the isotope's tabulated quadrupole moment Q (Stone, IAEA, INDC(NDS)-0833, 2021). A site's number counts its element's sites in the structure's order.", "The gradient at Ni is less sure than the known error says. In our repeats of gradients over 0.3 × 10²¹ V/m² that passed our other checks, our DFT code's and VASP's sizes differed by over a quarter at 17 of 48 sites of Ni and 12 of 44 of Ir, against 4% of all others.", "The gradients are those of the magnetic state, whose order, uneven filling of the orbitals or slight distortion can give a site a gradient or an asymmetry that the structure's symmetry forbids. Where it makes a site's atoms differ, the largest is given. An NQR line leaves out the hyperfine field of that order, which would split it.", "The remaining notes are on the crystal's structure and ground state.", "r²SCAN can give a metal moments that are too large, or that the real one lacks, and can choose the wrong order.", "r²SCAN's large moments on Mn made several metals' volumes over 5% too large in our tests."], "caution": "Some of these results are doubtful; see the notes after them.", "structure": {"cell": {"a": 2.793, "c": 13.626}, "sites": [["Mn", "1a", 0, 0, 0], ["Mn", "2g", 0, 0, 0.2607], ["Ni", "1b", 0, 0, 0.5], ["Al", "2h", 0.5, 0.5, 0.13], ["Al", "2h", 0.5, 0.5, 0.3905]], "relaxed_in": "r²SCAN", "starting_structure": "a guess, made by putting other elements into another crystal's structure, and relaxing or resizing it with learned potentials"}, "values": {"sites": {"Mn1": {"Vzz_1e21_V_per_m2": 5.25, "asymmetry": 0.0, "isotope": "55Mn", "quadrupole_coupling_size_MHz": 41.9, "highest_NQR_line_MHz": 12.6}, "Mn2": {"Vzz_1e21_V_per_m2": 4.55, "asymmetry": 0.0, "isotope": "55Mn", "quadrupole_coupling_size_MHz": 36.3, "highest_NQR_line_MHz": 10.9}, "Ni": {"Vzz_1e21_V_per_m2": 1.37, "asymmetry": 0.0, "isotope": "61Ni", "quadrupole_coupling_size_MHz": 5.35, "highest_NQR_line_MHz": 2.68}, "Al1": {"Vzz_1e21_V_per_m2": -0.66, "asymmetry": 0.0, "Vzz_axis": "along c", "isotope": "27Al", "quadrupole_coupling_size_MHz": 2.36, "highest_NQR_line_MHz": 0.707}, "Al2": {"Vzz_1e21_V_per_m2": -0.44, "asymmetry": 0.0, "Vzz_axis": "along c", "isotope": "27Al", "quadrupole_coupling_size_MHz": 1.57, "highest_NQR_line_MHz": 0.47}}}, "ground_state": {"method": "r²SCAN", "program": "our DFT code", "energy_above_hull_meV_per_atom": 5, "magnetic_order": "ferrimagnetic"}, "notes_on_the_results": {"notes": ["By Löwdin's projections, Al1's p orbital along the axis of Vzz holds 0.93 electrons, and the two across it 0.82 each on average; Al2's p orbital along the axis of Vzz holds 0.88 electrons, and the two across it 0.82 each on average. These counts move charge from anions to cations, so they compare only between sites with like neighbours, and to about 0.03 electron. In our tests an imbalance of under 0.2 electron followed the gradient poorly.", "At Mn1, Mn2 and Ni, a coarser mesh of k-points may change the gradient by up to a quarter, or by 0.04 × 10²¹ V/m² where it is small.", "The remaining notes are on the crystal's structure and ground state.", "Learned potentials relaxed some other structures of this formula and put them higher, and DFT didn't calculate them, so one may still be lower."]}, "run_times": {"this_property": ["Our DFT code, r²SCAN single point with electric field gradients, 2 runs (8 atoms, spin-polarised): 25 s (1,734 k-points) and 40 s (3,528 k-points) on 16 vCPUs (AMD EPYC).", "Our DFT code, r²SCAN single point (8 atoms, 900 k-points, spin-polarised): 59 s on 4 vCPUs (AMD EPYC).", "Together these used 21 vCPU-minutes."]}}